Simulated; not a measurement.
{"formula": "IrGe2", "space_group": "C2/m", "property": "Mössbauer parameters", "of": {"nucleus": "193Ir"}, "method": {"name": "r²SCAN", "program": "dft", "known_error": "These runs use's own PAW data, which differ from the ground state's."}, "notes": ["Spin–orbit coupling is left out, which can move the gradients at and beside Ir. In our tests it moved some heavy elements' by next to nothing, and Bi's in Bi₂Se₃ by over half."], "values": {"sites": {"Ir": {"isomer_shift_mm_per_s": -0.19, "quadrupole_splitting_mm_per_s": 2.07, "Vzz_1e21_V_per_m2": 13.2, "asymmetry": 0.35, "Vzz_axis": "along b"}}}, "structure": {"cell": {"a": 8.584, "b": 3.571, "c": 7.456, "beta": 120.45}, "sites": [["Ir", "4i", 0.1552, 0, 0.2022], ["Ge", "4i", 0.1569, 0, 0.5479], ["Ge", "4i", 0.4062, 0, 0.1104]], "relaxed_in": "r²SCAN", "starting_structure": "a calculated one from the Alexandria database"}, "ground_state": {"method": "r²SCAN", "program": "dft", "energy_above_hull_meV_per_atom": 39, "magnetic_order": "none"}, "notes_on_the_results": {"notes": ["The parameters are for atoms at rest. Velocities are for the γ ray of 73 keV. The splitting has the sign of eQVzz, for the ground level's tabulated quadrupole moment Q of +751 mb (Stone, IAEA, INDC(NDS)-0833, 2021).", "By Löwdin's projections in the DFT code, Ir's d orbitals hold 8.04 electrons, and dxy + dx²−y² − (dxz + dyz)/2 − dz² is −0.06, with z along the axis of Vzz. These counts move charge from anions to cations, so they compare only between sites with like neighbours, and to about 0.03 electron. A positive imbalance makes Vzz more positive, but uneven p orbitals, which aren't counted, often outweigh it.", "The isomer shift is against Ir metal, from the density at the nucleus by a straight line that is fitted to the measured shifts of 7 sites. So few sites make the known error itself unsure, and five of them are complex ions, which we calculated in salts of our own choice."]}, "run_times": {"this_property": ["r²SCAN single point with electric field gradients (6 atoms, 4,224 k-points): 60 s on 16 vCPUs (Intel Xeon).", "r²SCAN single point with electric field gradients on a coarser k-mesh as a check (6 atoms, 1,920 k-points): 88 s on 4 vCPUs (Intel Xeon).", "r²SCAN single point (6 atoms, 882 k-points): 25 s on 4 vCPUs (AMD EPYC).", "Together these used 24 vCPU-minutes."]}}